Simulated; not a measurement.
{"fragment": "AlHF2", "formula": "AlHF2", "face": "Pt(111)", "about": "Part of a network of reactions for the thermal atomic layer deposition of Pt on itself. The slab was cut from the crystal at rev-vdW-DF2's lattice (a = 3.954 Å), and is 6.8 Å thick, with its lowest 50% of atoms held. In rev-vdW-DF2's tests of this slab with Cl, CO and an adatom, a finer k-mesh than the energies' moved an energy of adsorption by up to 0.02 eV (1.5%), a wider cell (where the site was the same) by 0.03 eV (1.7%), and more held layers by 0.04 eV (2.7%), where the percentages are of those energies' mean size.", "method": "Plane-wave PAW DFT. rev-vdW-DF2 made the structures and vibrations, from starts that learned potentials proposed, and r²SCAN+rVV10, optB88-vdW and RPBE are single points on those structures. optB88-vdW is close kin to rev-vdW-DF2, so their agreement shows little, and RPBE has no dispersion, so it binds large fragments too weakly. A star marks what is adsorbed. Each fragment is alone in its cell on a clean face, where a film that grows is crowded and rough. Energies are electronic, with no zero-point energy unless they say so. The slab is Pt76, with its lowest 38 atoms held, in a cell of 1.29 nm² by 25 Å, with a dipole correction. Its k-mesh is 2×2 shifted for structures and 3×3 shifted for energies, which are extrapolated from a Gaussian smearing of 0.2 eV. Each energy had a search for lower electronic states. rev-vdW-DF2's also tested for a magnet, and the other methods have spin only where it found one. Free molecules and solids were relaxed in rev-vdW-DF2 too, in cells and meshes of their own, and each method has one cutoff for them and the slab. Atoms count as bonded within 1.22 times the sum of their covalent radii plus 0.1 Å, and hollows of different stacking aren't told apart. Wavenumbers are with the slab held still, so by the reduced mass the stretch of a bond to one of its atoms is too low, by up to about half where that atom is much the lighter.", "search": "The learned potential PET-MAD relaxed 112 starts, which were made by docking it at random sites. It then tried 64 changes to the lowest. Another learned potential relaxed 144 more starts. DFT relaxed 2 of the proposed structures.", "known_errors": ["Against 9 binding energies of H, O and small molecules on Ru, Rh and Ir, derived from measurements, the mean absolute error was 0.33 eV (29% of the mean size) in rev-vdW-DF2, 0.49 (43%) in r²SCAN+rVV10, 0.33 (29%) in optB88-vdW and 0.29 (25%) in RPBE. In rev-vdW-DF2, all of them were too strong. RPBE's error is mostly that of NH₃ and two alkanes, which it binds too weakly or not at all. In rev-vdW-DF2, 7 differences between them of over 0.2 eV (0.61 on average) were 25% off, and 100% had the right sign. So rev-vdW-DF2 missed our pass mark (0.2 eV and 25%, with differences under 50% off and 85% right in sign). Trends between faces are barely tested. No measured case had a halogen, a precursor or a large ligand, or was on Mo or a compound.", "In all 26 whole reactions that were checked against tabulated enthalpies (of metal halides, carbonyls and RuO₄), all four methods put the way from the gaseous precursor to the film too far uphill, by a mean 1.6 to 1.9 eV a molecule (47% to 57% of the mean size). Their spread doesn't show this error, and how it's shared among the steps is unknown.", "A random 75 early fragments were searched again, about three times as hard and from another seed. In rev-vdW-DF2 that found a state over 0.1 eV lower (3% of a mean formation energy) in 6 of them, by at most 0.8 eV. The larger ones among them had had about 50 to 65 starts on PET-MAD, where later ones have 112."], "first_starts_that_became_something_else_on_PET-MAD": {"AlF2* + H*": 105}, "adsorption_energy_eV": {"reaction": "AlHF2(g) → AlHF2*", "rev-vdW-DF2": -0.9, "r²SCAN+rVV10": -1.26, "optB88-vdW": -0.97, "RPBE": -0.25, "range": "1.01 eV, 120% of their mean size (0.36 eV without RPBE)", "signs": "agree"}, "formation_energy_eV": {"reaction": "Al(solid) + 2 HF(g) → AlHF2* + 0.5 H2(g)", "rev-vdW-DF2": -3.11, "r²SCAN+rVV10": -3.43, "optB88-vdW": -3.46, "RPBE": -2.33, "range": "1.13 eV, 37% of their mean size (0.35 eV without RPBE)", "signs": "agree"}, "desorption": {"about": "Whole, by detailed balance with an ideal gas, assuming that every collision sticks with no barrier, on 15 sites a nm². It may react sooner. The adsorbate's atoms vibrate harmonically on a rigid slab, with imaginary modes and those under 50 cm⁻¹ raised to that, which understates the entropy of what is loosely bound.", "°C": [200, 300, 400], "rev-vdW-DF2_zero_point_change_on_adsorbing_eV": 0.0, "free_energy_of_adsorption_at_10_Pa_eV": {"rev-vdW-DF2": [0.25, 0.48, 0.71], "r²SCAN+rVV10": [-0.1, 0.13, 0.35], "optB88-vdW": [0.19, 0.42, 0.65]}, "log10_rate_constant_per_s": {"rev-vdW-DF2": [6.7, 8.2, 9.2], "r²SCAN+rVV10": [2.9, 5.1, 6.6], "optB88-vdW": [6.0, 7.7, 8.8], "range": [3.8, 3.1, 2.6]}, "unbound_at_this_structure_or_too_weakly_bound_for_a_rate_in": ["RPBE"]}, "in_rev-vdW-DF2": {"bonded": "Al to 3 Pt", "bonds_to_the_slab_Å": {"Al1–Pt(s)": [2.56, 3.11, 3.11]}, "own_bonds_Å": {"Al1–F2": 1.71, "Al1–F3": 1.71, "Al1–H4": 1.59}, "bader_charge_e": 0.06, "bader_charges_e": {"Al1": 2.37, "F2": -0.84, "F3": -0.83, "H4": -0.64}, "work_function_eV": {"clean": 5.95, "with_it": 6.26}, "d_band_centre_of_the_bonded_atoms_when_clean_eV": -2.18, "largest_move_of_a_slab_atom_Å": 0.08, "wavenumbers_cm-1": "51 62 63 95 107 189 236 481 559 647 716 1848", "structure_Å": "Al1 0.00 0.00 2.40; F2 1.15 -1.26 2.52; F3 0.84 1.49 2.51; H4 -1.32 -0.15 3.27; Pt(s) -1.05 -0.12 0.07; Pt(s) 1.54 -1.25 0.01; Pt(s) 1.21 1.58 0.01"}, "run_times": ["a search for a fragment's poses with the learned potential PET-MAD (80 atoms): 662 s on 16 vCPUs (AMD EPYC).", "relaxations with a learned potential, and not DFT (80 atoms): 31 s on one shared H100.", "rev-vdW-DF2 relaxation of a slab, 3 runs (76 to 80 atoms): 85 to 906 s each on 16 vCPUs (Intel Xeon).", "rev-vdW-DF2 single point on a slab, with a search for lower electronic states, 3 runs (76 to 80 atoms): 26 to 686 s each on 16 vCPUs (AMD EPYC, Intel Xeon).", "r²SCAN+rVV10 single point on a slab, with a search for lower electronic states, 2 runs (76 to 80 atoms): 201 to 281 s each on 16 vCPUs (AMD EPYC).", "optB88-vdW single point on a slab, with a search for lower electronic states, 2 runs (76 to 80 atoms): 86 to 106 s each on 16 vCPUs (AMD EPYC).", "RPBE single point on a slab, with a search for lower electronic states, 2 runs (76 to 80 atoms): 65 to 88 s each on 16 vCPUs (AMD EPYC, Intel Xeon).", "rev-vdW-DF2 force constants of an adsorbate by finite differences in the DFT code (80 atoms): 514 s on 16 vCPUs (AMD EPYC)."]}